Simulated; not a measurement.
{"formula": "Cu4Te5O12Cl4", "space_group": "P4/n", "property": "relaxed structure and formation energy", "method": {"name": "r²SCAN+U (U = 3 eV on Cu)", "program": "our DFT code", "known_error": "On oxides, oxysalts and halides of mono- and divalent Cu in our tests, each left out of the fit of its elements' energies, it missed measured formation enthalpies by 0.02 eV per atom on average. Its competing phases and elements may have used any of our builds. Put on one zero, their energies agreed within 0.13 meV per atom in nine of ten, but about one magnetic run in fifty ended in another state."}, "notes": ["A learned potential took the relaxation's first steps, and DFT finished it. No distortion of lower symmetry was looked for, except any that an order of spins or orbitals brings, so the crystal may be unstable against one.", "The values with spin–orbit coupling rest on a further run, with no atom moved and the spins started along c. All the others leave it out. In our tests on six compounds, our DFT code and VASP differed by 0.01 eV per atom on average in the coupling's effect on the formation energy.", "The hull is built from a list of measured and predicted phases of these elements, in the same method. Most of those were relaxed by a learned potential and then loosely by DFT, which in a few left the potential's cell as it was.", "The energies of the metals with a U, and of O₂, F₂ and Cl₂, each have a shift that is fitted to measured formation enthalpies.", "A label such as Te1 counts that element's sites, in the structure's order.", "The formation energy is relative to Cu's fitted energy, trigonal Te, Cl₂'s fitted energy and O₂'s fitted energy.", "Our list of phases has no other structure of this formula, so none was compared.", "Its gap is called direct or indirect in the zone of the magnetic cell, which is twice as large as the crystal's primitive cell and folds its bands.", "In our tests on ten oxides and oxychlorides of divalent Cu, the gap in r²SCAN with a U missed measured ones by 0.4 eV on average, and was from 1.0 too narrow to 0.4 too wide.", "r²SCAN+U can choose the wrong magnetic order, or give one to a crystal that really has none."], "caution": "Some of these results are doubtful; see the notes after them.", "structure": {"origin_choice": 2, "cell": {"a": 11.434, "c": 6.346}, "sites": [["Cu", "8g", 0.0963, 0.7422, 0.1505], ["Te", "2c", 0.25, 0.25, 0.1347], ["Te", "8g", 0.0215, 0.6763, 0.6308], ["Cl", "8g", 0.0542, 0.3842, 0.8341], ["O", "8g", 0.0781, 0.7881, 0.4408], ["O", "8g", 0.0961, 0.214, 0.2708], ["O", "8g", 0.1288, 0.7169, 0.8528]], "relaxed_in": "r²SCAN+U (U = 3 eV on Cu)", "before_relaxation": {"source": "a calculated one from the Materials Project", "space_group": "P4/n", "origin_choice": 2, "cell": {"a": 11.567, "c": 6.396}, "sites": [["Cu", "8g", 0.0931, 0.7447, 0.15], ["Te", "2c", 0.25, 0.25, 0.1329], ["Te", "8g", 0.0208, 0.6768, 0.629], ["Cl", "8g", 0.0537, 0.3826, 0.8273], ["O", "8g", 0.077, 0.7915, 0.441], ["O", "8g", 0.0961, 0.2123, 0.2688], ["O", "8g", 0.1279, 0.714, 0.8554]]}}, "values": {"formation_energy_eV_per_atom": -1.035, "energy_above_hull_meV_per_atom": 0, "band_gap_eV": 2.03, "gap_is_direct": false, "least_direct_gap_eV": 2.04, "density_g_per_cm3": 4.91, "volume_Å3_per_atom": 16.59, "magnetic_order": "antiferromagnetic", "kind_of_order_is_decided_in_this_method": true, "net_moment_μB_per_formula_unit": 0.0, "formation_energy_with_spin_orbit_eV_per_atom": -1.023, "band_gap_with_spin_orbit_eV": 2.03, "dimensions_of_bonding": 3, "is_polar": false, "nearest_neighbours_Å": {"Te–O": 1.87, "Cu–O": 1.93, "Cu–Cl": 2.25}, "neighbours": {"Cu": "4 O (3 at 1.93 to 2.02 and 1 at 2.50 Å) and 1 Cl at 2.25 Å [distorted CuO₄Cl square pyramid]", "Te1": "4 O at 2.00 Å", "Te2": "3 O (1 at 1.87, 1 at 1.92 and 1 at 1.94 Å) [TeO₃ trigonal pyramid]", "Cl": "1 Cu at 2.25 Å", "O1": "1 Te at 1.87 Å and 1 Cu at 1.93 Å (Te–O–Cu 118°)", "O2": "2 Te at 1.94 and 2.00 Å (128° apart)", "O3": "1 Te at 1.92 Å and 3 Cu (1 at 1.95, 1 at 2.02 and 1 at 2.50 Å)"}, "shortest_distances_of_other_pairs_Å": {"Cu–Cu": 3.14}, "lowest_mixture_of_other_formulas": [{"formula": "Cu2Te2O5Cl2", "space_group": "P-4", "share_of_atoms": 0.88, "formation_energy_eV_per_atom": -1.011, "structure_is_from": "the Materials Project"}, {"formula": "TeO2", "space_group": "P4_32_12", "share_of_atoms": 0.12, "formation_energy_eV_per_atom": -1.155, "structure_is_from": "the Materials Project"}], "energy_above_that_mixture_meV_per_atom": -6}, "notes_on_the_results": {"notes": ["Through its 1 Cl and 4 O, Cu shares edges with 3 Cu, and corners with 4 Te. Through its 4 O, Te1 shares corners with 4 Te (Te–O–Te 128°). Through its 3 O, Te2 shares corners with 4 Cu and 1 Te (Te–O–Te 128°).", "The relaxed crystal is itself among the listed phases, one from the Materials Project, and the Materials Project or the COD lists a sample in its space group.", "Occupations of the d shells' natural orbitals, out of 1 for each spin, with U = 3 eV on Cu: Cu, majority 1.00 × 3, 0.99 × 2 and minority 1.00 × 3, 0.99, 0.36.", "The electrons with a U may settle in several states, and this is the lowest that a search found in this cell."]}, "run_times": {"relaxation_and_ground_state": ["The learned potential PET-MAD, first guess at the structure, which DFT may not use (50 atoms): 20 s on 4 vCPUs (AMD EPYC).", "Our DFT code, r²SCAN+U single point, 36 runs (spin-polarised): from 16 s (50 atoms, 12 k-points) to 3.9 min (50 atoms, 72 k-points) on 16 vCPUs, summing to 32 min.", "Our DFT code, r²SCAN+U single point (50 atoms, 12 k-points, light settings): 40 s on 4 vCPUs (Intel Xeon).", "Our DFT code, r²SCAN+U search for the lowest filling of the orbitals (50 atoms, 4 k-points, spin-polarised, light settings): 32 min on 4 vCPUs (Intel Xeon).", "Our DFT code, r²SCAN+U search for the lowest filling of the orbitals (100 atoms, 2 k-points, spin-polarised, light settings): 34 s on 16 vCPUs (AMD EPYC).", "Our DFT code, r²SCAN+U relaxation (50 atoms, 12 k-points, spin-polarised, 8 steps): 56 s on 16 vCPUs (AMD EPYC).", "Our DFT code, r²SCAN+U single point with band energies, 3 runs (100 atoms, spin-polarised): from 1.7 min (4 k-points, bands at 12 k-points) to 7.4 min (36 k-points, bands at 24 k-points) on 16 vCPUs, summing to 11 min.", "Our DFT code, r²SCAN+U+SOC single point with band energies (100 atoms, 4 k-points, bands at 12 k-points): 17 min on 16 vCPUs (Intel Xeon).", "Together these used 19 vCPU-hours."]}}